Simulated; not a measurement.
{"material": "Nb₄N₅ on BeTe(110)", "family": "metallic compounds on III–V and II–VI semiconductors", "design": {"semiconductor": "BeTe", "face": "(110)", "contact": "Nb4N5"}, "name": "Nb₄N₅ on BeTe(110)", "semiconductor": "BeTe", "semiconductor_face": "(110)", "contact": "Nb4N5", "contact_structure": "relaxed from COD 1539323", "contact_space_group": "I4/m", "spin": "none, so any magnetic order is left out", "terminating_element": null, "segregated_element": null, "method": "Periodic cells of alternating semiconductor and contact, each with two interfaces and its own orientation of the contact, which takes the strain. The learned potential PET-MAD chose each cell's endings and arrangement. Our DFT code then relaxed all but the semiconductor's middle in r²SCAN (PAW, 480 eV). A barrier joins r²SCAN's Fermi level to the bulk's HSE06 band edges through the electrostatic potential in that middle, with spin–orbit coupling in the valence edge. It and the interface energy are means of the cell's two interfaces. The interface energy is against the bulk semiconductor and the strained contact, whose strain energy is the learned potential's, at the chemical potentials given, which are in the middle of any range that is left free, and against the pure element for any added atoms. That with no reservoir has each cell at the potentials that favour it least, of those that the two crystals allow. A relaxation has settled once its forces are under 0.12 eV/Å and the next step promises under 0.03 eV, or once they are under 0.35 eV/Å and two steps have gained under 0.03 eV.", "check_against_measurements": {"summary": "This method failed its comparison with measurements on such contacts. Against 47 published barriers of cleanly laid contacts on III–V crystals, nearly all pure metals and two on an antimony-covered face, it was 0.30 eV off (root mean square), and 0.19 eV too low on average. The difference between two contacts on one crystal was 0.22 eV off, which is worse than the 0.17 eV of predicting none, though the difference between two semiconductors under one metal did beat that. These compounds, the ordered alloys and interface energies are unchecked. So these values are this method's, and aren't known to be a real contact's.", "properties": {}}, "notes": ["with one cell, the barrier is that of the arrangement found, and another search could give a different one", "every interface is clean and at 0 K; the search lets the outer 3 to 4 Å of each crystal mix, which for a reactive metal can take up most or all of the contact, as that may be only 11 Å thick", "the search is short and can miss the lowest arrangement, and the barriers have no image lowering or band bending", "the k-mesh is shifted to leave out the zone's centre, so states at a band's very edge aren't sampled; a negative barrier means that the Fermi level lies in the band, and its size is rough", "VASP supplied the band edges' small steps from the k-mesh to the true extrema, and the spin–orbit shift", "the comparison with measurements above has no II–VI crystal; in a separate one, electron barriers on ZnS, ZnTe and CdTe were nearly 0.4 eV too low"], "caution": "Some of these results are doubtful; see the notes after them.", "electron_barrier_eV": 2.01, "hole_barrier_eV": 0.4, "hse06_band_gap_eV": 2.41, "interface_energy_J_per_m2": 1.13, "interface_energy_with_no_reservoir_J_per_m2": 1.32, "values_are": "means over the cells", "cells_without_a_result": 0, "barrier_standard_error_eV": 0.14, "barrier_standard_error_is": "from the 0.14 eV by which such a contact's cells usually scatter", "chemical_potentials_against_the_elements_eV": {"Be": -0.47, "Te": -0.47, "Nb": -1.39, "N": -1.11}, "cells": [{"contact_face": "(110)", "contact_strains_percent": [6.6, 2.1], "area_angstrom2": 68.0, "formula": "Be38N44Nb36Te39", "electron_barrier_eV": 2.01, "hole_barrier_eV": 0.4, "interface_energy_J_per_m2": 1.13, "rough_electron_barriers_at_the_semiconductors_upper_and_lower_faces_from_the_field_in_its_middle_eV": [1.93, 2.08], "k_mesh": [6, 2, 1], "largest_force_eV_per_angstrom": 0.265, "relaxation_settled": false, "thickest_mixed_layer_angstrom": 0.0, "contact_atoms": 80, "contact_atoms_over_3.6_angstrom_from_the_semiconductors": 50, "structure_from_the_learned_potential": {"lattice_angstrom": [[0.0, 5.66, 0.0], [-12.007, 0.0, 0.0], [3.386, -2.729, 42.166]], "species": ["Nb", "Nb", "Nb", "N", "N", "N", "Nb", "Nb", "N", "Nb", "N", "N", "Nb", "N", "Nb", "Nb", "N", "N", "N", "N", "Be", "Be", "Te", "Be", "Be", "Te", "Te", "Te", "Te", "Te", "Be", "Be", "Be", "Be", "Be", "Be", "Te", "Te", "Te", "Te", "Te", "Te", "Be", "Be", "Be", "Te", "Te", "Te", "Be", "Be", "Be", "Te", "Te", "Te", "Be", "Be", "Be", "Te", "Te", "Te", "Be", "Be", "Be", "Te", "Te", "Te", "Be", "Be", "Be", "Te", "Te", "Te", "Be", "Be", "Be", "Te", "Te", "Te", "Be", "Be", "Be", "Te", "Te", "Te", "Be", "Be", "Be", "Be", "Be", "Be", "Te", "Te", "Te", "Te", "Te", "Te", "Be", "N", "N", "N", "Nb", "Nb", "Nb", "N", "N", "N", "Nb", "Nb", "Nb", "N", "N", "N", "Nb", "Nb", "Nb", "N", "N", "N", "Nb", "Nb", "Nb", "N", "N", "N", "Nb", "Nb", "Nb", "N", "N", "N", "Nb", "Nb", "Nb", "N", "N", "N", "N", "N", "N", "Nb", "Nb", "Nb", "N", "N", "N", "Nb", "Nb", "Nb", "N", "N", "N", "Nb", "Nb", "Nb", "N", "N", "N"], "cartesian_positions_angstrom": [[-10.92, 5.044, -16.398], [-6.935, 1.147, -16.396], [-2.864, 3.141, -16.346], [-8.922, 5.853, -16.319], [-4.856, 1.955, -16.271], [-0.893, 4.019, -16.131], [-1.665, 0.476, -15.424], [-5.699, 3.691, -15.34], [-3.673, 4.873, -15.376], [-9.763, 2.052, -15.308], [-7.713, 2.929, -15.357], [-11.708, 1.144, -15.284], [-8.332, 4.834, -14.572], [-10.401, 3.951, -14.512], [-0.423, 2.941, -14.501], [-4.745, 0.794, -14.493], [-6.491, 5.617, -14.5], [-2.439, 2.148, -14.314], [-5.19, 2.605, -13.596], [-9.465, 0.87, -13.561], [-10.559, 5.288, -13.475], [-3.567, 2.948, -13.426], [-0.563, 4.822, -12.366], [-9.267, 1.756, -12.27], [-5.774, 3.018, -12.136], [-4.089, 4.826, -11.979], [-8.034, 3.891, -11.898], [-1.998, 1.647, -10.03], [-5.98, 1.458, -10.053], [-10.038, 1.258, -10.029], [-7.976, 5.561, -9.981], [-0.19, 5.74, -9.968], [-3.891, 0.198, -9.835], [-10.008, 2.814, -8.058], [-5.989, 2.825, -8.026], [-2.001, 2.851, -7.982], [-0.001, 4.246, -8.03], [-3.999, 4.267, -7.98], [-7.995, 4.211, -7.976], [-2.001, 1.415, -6.004], [-10.006, 1.415, -6.004], [-6.004, 1.415, -6.004], [0.0, 0.0, -6.004], [-8.005, 0.0, -6.004], [-4.002, 0.0, -6.004], [0.0, 4.245, -4.002], [-8.005, 4.245, -4.002], [-4.002, 4.245, -4.002], [-10.006, 2.83, -4.002], [-6.004, 2.83, -4.002], [-2.001, 2.83, -4.002], [-10.006, 1.415, -2.001], [-6.004, 1.415, -2.001], [-2.001, 1.415, -2.001], [-8.005, 0.0, -2.001], [-4.002, 0.0, -2.001], [0.0, 0.0, -2.001], [-8.005, 4.245, 0.0], [-4.002, 4.245, 0.0], [0.0, 4.245, 0.0], [-6.004, 2.83, 0.0], [-2.001, 2.83, 0.0], [-10.006, 2.83, 0.0], [-6.004, 1.415, 2.001], [-2.001, 1.415, 2.001], [-10.006, 1.415, 2.001], [-4.002, 0.0, 2.001], [0.0, 0.0, 2.001], [-8.005, 0.0, 2.001], [-4.002, 4.245, 4.002], [0.0, 4.245, 4.002], [-8.005, 4.245, 4.002], [-2.001, 2.83, 4.002], [-10.006, 2.83, 4.002], [-6.004, 2.83, 4.002], [-2.001, 1.415, 6.004], [-10.006, 1.415, 6.004], [-6.004, 1.415, 6.004], [0.0, 0.0, 6.004], [-8.005, 0.0, 6.004], [-4.002, 0.0, 6.004], [-0.004, 4.232, 8.001], [-8.007, 4.232, 8.001], [-4.006, 4.23, 8.003], [-10.01, 2.808, 8.06], [-2.007, 2.804, 8.063], [-6.009, 2.804, 8.068], [-0.007, 0.4, 9.522], [-8.01, 0.395, 9.526], [-4.007, 0.39, 9.536], [-10.009, 1.512, 10.144], [-2.008, 1.511, 10.147], [-6.009, 1.507, 10.161], [-7.947, 3.567, 13.577], [-4.093, 5.326, 13.634], [-12.006, 1.434, 13.781], [-6.404, 5.281, 14.275], [-2.801, 2.468, 15.48], [-6.839, 0.577, 15.479], [-10.872, 4.283, 15.518], [-9.085, 5.166, 15.52], [-0.845, 3.346, 15.55], [-4.64, 1.624, 15.538], [-9.606, 1.365, 16.311], [-5.612, 3.283, 16.309], [-1.623, 5.163, 16.38], [-11.639, 0.452, 16.427], [-7.588, 2.243, 16.429], [-3.601, 4.192, 16.483], [-8.429, 4.274, 17.181], [-4.424, 0.524, 17.206], [-0.421, 2.4, 17.273], [-10.362, 3.154, 17.339], [-2.345, 1.343, 17.336], [-6.347, 5.066, 17.344], [-7.176, 1.347, 18.207], [-11.175, 5.102, 18.251], [-3.173, 3.271, 18.261], [-5.234, 2.471, 18.341], [-9.254, 0.572, 18.354], [-1.215, 4.366, 18.413], [-6.003, 4.205, 19.234], [-1.982, 0.427, 19.263], [-10.001, 2.299, 19.255], [-2.768, 2.203, 20.054], [-10.781, 4.087, 20.094], [-6.787, 0.345, 20.047], [-4.812, 1.426, 20.214], [-0.795, 3.279, 20.239], [-8.817, 5.188, 20.219], [-5.619, 3.3, 21.086], [-1.598, 5.162, 21.126], [-9.615, 1.409, 21.1], [-3.557, 4.099, 21.135], [-11.546, 0.302, 21.172], [-7.556, 2.21, 21.112], [-6.398, 5.178, 22.018], [-2.392, 1.376, 22.021], [-10.392, 3.27, 22.06], [-4.323, 0.265, 22.112], [-0.314, 2.16, 22.117], [-8.328, 4.059, 22.078], [-5.147, 2.18, 22.934], [-1.122, 4.048, 22.961], [-9.113, 0.29, 22.959], [-7.163, 1.374, 23.08], [-3.174, 3.215, 23.071], [-11.125, 5.143, 23.144], [-7.954, 3.192, 23.909], [-3.951, 5.044, 23.907], [-11.945, 1.276, 23.947], [-4.683, 1.221, 24.818], [-0.866, 3.025, 24.846], [-8.689, 4.965, 24.856], [-6.758, 0.407, 24.951], [-2.751, 2.116, 24.913], [-10.768, 4.108, 24.969]]}, "structure_relaxed_in_r2scan": {"lattice_angstrom": [[0.0, 5.66, 0.0], [-12.007, 0.0, 0.0], [3.369, -2.691, 42.276]], "species": ["Nb", "Nb", "Nb", "N", "N", "N", "Nb", "Nb", "N", "Nb", "N", "N", "Nb", "N", "Nb", "Nb", "N", "N", "N", "N", "Be", "Be", "Te", "Be", "Be", "Te", "Te", "Te", "Te", "Te", "Be", "Be", "Be", "Be", "Be", "Be", "Te", "Te", "Te", "Te", "Te", "Te", "Be", "Be", "Be", "Te", "Te", "Te", "Be", "Be", "Be", "Te", "Te", "Te", "Be", "Be", "Be", "Te", "Te", "Te", "Be", "Be", "Be", "Te", "Te", "Te", "Be", "Be", "Be", "Te", "Te", "Te", "Be", "Be", "Be", "Te", "Te", "Te", "Be", "Be", "Be", "Te", "Te", "Te", "Be", "Be", "Be", "Be", "Be", "Be", "Te", "Te", "Te", "Te", "Te", "Te", "Be", "N", "N", "N", "Nb", "Nb", "Nb", "N", "N", "N", "Nb", "Nb", "Nb", "N", "N", "N", "Nb", "Nb", "Nb", "N", "N", "N", "Nb", "Nb", "Nb", "N", "N", "N", "Nb", "Nb", "Nb", "N", "N", "N", "Nb", "Nb", "Nb", "N", "N", "N", "N", "N", "N", "Nb", "Nb", "Nb", "N", "N", "N", "Nb", "Nb", "Nb", "N", "N", "N", "Nb", "Nb", "Nb", "N", "N", "N"], "cartesian_positions_angstrom": [[-10.686, 4.976, -16.393], [-7.018, 1.15, -16.3], [-3.005, 3.131, -16.344], [-8.898, 5.884, -16.385], [-4.8, 1.909, -16.269], [-0.86, 3.895, -16.055], [-1.685, 0.467, -15.36], [-5.52, 3.764, -15.412], [-3.604, 4.91, -15.284], [-9.814, 2.07, -15.35], [-7.692, 3.002, -15.379], [-11.702, 1.064, -15.364], [-8.277, 4.858, -14.544], [-10.372, 3.92, -14.488], [-0.371, 2.937, -14.506], [-4.729, 0.822, -14.419], [-6.443, 5.619, -14.432], [-2.429, 2.101, -14.333], [-5.12, 2.622, -13.599], [-9.435, 0.832, -13.588], [-10.549, 5.275, -13.467], [-3.496, 2.957, -13.409], [-0.586, 4.869, -12.417], [-9.245, 1.727, -12.289], [-5.743, 3.038, -12.133], [-4.073, 4.8, -11.938], [-8.03, 3.851, -11.908], [-2.003, 1.637, -10.012], [-5.984, 1.454, -10.037], [-10.039, 1.26, -10.052], [-7.975, 5.557, -9.978], [-0.183, 5.767, -9.912], [-3.897, 0.199, -9.805], [-10.009, 2.816, -8.046], [-5.992, 2.828, -8.007], [-2.006, 2.85, -7.965], [-0.013, 4.24, -8.029], [-3.996, 4.263, -7.978], [-7.995, 4.207, -7.982], [-2.001, 1.415, -6.004], [-10.006, 1.415, -6.004], [-6.004, 1.415, -6.004], [0.0, 0.0, -6.004], [-8.005, 0.0, -6.004], [-4.002, 0.0, -6.004], [0.0, 4.245, -4.002], [-8.005, 4.245, -4.002], [-4.002, 4.245, -4.002], [-10.006, 2.83, -4.002], [-6.004, 2.83, -4.002], [-2.001, 2.83, -4.002], [-10.006, 1.415, -2.001], [-6.004, 1.415, -2.001], [-2.001, 1.415, -2.001], [-8.005, 0.0, -2.001], [-4.002, 0.0, -2.001], [0.0, 0.0, -2.001], [-8.005, 4.245, 0.0], [-4.002, 4.245, 0.0], [0.0, 4.245, 0.0], [-6.004, 2.83, 0.0], [-2.001, 2.83, 0.0], [-10.006, 2.83, 0.0], [-6.004, 1.415, 2.001], [-2.001, 1.415, 2.001], [-10.006, 1.415, 2.001], [-4.002, 0.0, 2.001], [0.0, 0.0, 2.001], [-8.005, 0.0, 2.001], [-4.002, 4.245, 4.002], [0.0, 4.245, 4.002], [-8.005, 4.245, 4.002], [-2.001, 2.83, 4.002], [-10.006, 2.83, 4.002], [-6.004, 2.83, 4.002], [-2.001, 1.415, 6.004], [-10.006, 1.415, 6.004], [-6.004, 1.415, 6.004], [0.0, 0.0, 6.004], [-8.005, 0.0, 6.004], [-4.002, 0.0, 6.004], [0.004, 4.226, 7.998], [-8.004, 4.22, 7.996], [-3.996, 4.218, 7.998], [-10.004, 2.802, 8.05], [-1.995, 2.801, 8.053], [-6.002, 2.804, 8.055], [0.001, 0.378, 9.529], [-7.996, 0.372, 9.527], [-3.998, 0.364, 9.54], [-9.996, 1.494, 10.131], [-2.003, 1.501, 10.14], [-5.997, 1.5, 10.148], [-7.999, 3.529, 13.68], [-4.097, 5.29, 13.672], [-11.954, 1.397, 13.844], [-6.404, 5.208, 14.361], [-2.852, 2.414, 15.633], [-6.824, 0.52, 15.569], [-10.912, 4.285, 15.504], [-9.115, 5.149, 15.632], [-0.7, 3.362, 15.594], [-4.661, 1.536, 15.596], [-9.588, 1.298, 16.502], [-5.568, 3.264, 16.327], [-1.654, 5.071, 16.425], [-11.744, 0.42, 16.529], [-7.432, 2.263, 16.553], [-3.625, 4.094, 16.607], [-8.362, 4.184, 17.293], [-4.38, 0.509, 17.226], [-0.396, 2.374, 17.337], [-10.322, 3.125, 17.293], [-2.238, 1.219, 17.39], [-6.417, 4.941, 17.368], [-7.186, 1.246, 18.297], [-11.167, 5.087, 18.325], [-3.153, 3.173, 18.358], [-5.273, 2.466, 18.419], [-9.274, 0.487, 18.565], [-1.173, 4.33, 18.479], [-5.967, 4.163, 19.332], [-1.961, 0.382, 19.34], [-9.974, 2.256, 19.318], [-2.652, 2.141, 20.19], [-10.717, 3.986, 20.108], [-6.71, 0.24, 20.124], [-4.805, 1.386, 20.266], [-0.744, 3.234, 20.297], [-8.782, 5.092, 20.31], [-5.611, 3.203, 21.316], [-1.56, 5.148, 21.266], [-9.602, 1.394, 21.263], [-3.514, 4.043, 21.255], [-11.493, 0.259, 21.27], [-7.564, 2.133, 21.226], [-6.31, 5.163, 22.102], [-2.383, 1.316, 22.175], [-10.376, 3.237, 22.111], [-4.231, 0.253, 22.051], [-0.387, 2.092, 22.103], [-8.239, 4.066, 22.013], [-5.106, 2.164, 23.034], [-1.104, 4.001, 23.07], [-9.093, 0.274, 23.077], [-7.196, 1.344, 23.232], [-3.19, 3.308, 23.261], [-11.13, 5.044, 23.212], [-7.948, 3.156, 23.992], [-3.931, 5.04, 24.011], [-11.915, 1.229, 24.026], [-4.653, 1.218, 24.853], [-0.764, 2.927, 24.96], [-8.6, 4.826, 24.862], [-6.722, 0.315, 25.054], [-2.712, 2.175, 25.06], [-10.73, 4.17, 25.11]]}}], "notes_on_the_results": {"notes": ["the relaxation of cell 1 stopped before it had settled, so those values aren't a fully relaxed interface's", "the search could add or remove atoms at the chemical potentials given, as if from a reservoir, and the interface energy includes what that gained; had the two crystals been their only source, with pure elements left over, the same cells would give 1.32 J/m², or less if those elements reacted in turn"]}, "run_times": ["structure search with the learned potential PET-MAD (157 atoms): 786 s on 16 vCPUs (AMD EPYC).", "r²SCAN relaxation in our DFT code (157 atoms): 564 s on 16 vCPUs (AMD EPYC).", "r²SCAN single point in our DFT code (157 atoms): 582 s on 16 vCPUs (AMD EPYC)."]}